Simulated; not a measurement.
{"formula": "SrMoF7", "space_group": "P2_1", "property": "refractive index and optical absorption", "method": {"name": "r²SCAN+U by independent particles, moved to HSE06's gap, without excitons, local fields, phonons or spin–orbit coupling", "program": "dft", "known_error": "We have no test on magnets, and in our tests on 54 other crystals with direct gaps over 1.2 eV, it missed the refractive index measured below the gap by 3% on average."}, "notes": ["In a magnet one shift for all transitions is crude, and those within an ion's own shell, which colour many such crystals, are missing.", "The onsets share the error of HSE06's gap. In our one test on a magnet of a 4d or 5d metal HSE06's gap was about 2 eV wider than the measured one, and in 44 magnetic insulators of 3d metals it missed by 0.7 eV on average.", "Coordinates of k are in the reciprocal axes of the conventional cell.", "The remaining notes are on the crystal's structure and ground state.", "The gap in r²SCAN+U may be too narrow, but a U on Mo or W can also open a gap in a crystal that is really a metal.", "r²SCAN+U can choose the wrong magnetic order, or give one to a crystal that really has none.", "A U can give moments to a compound with one d electron that really has none, as it does the metal SrVO₃, and VO₂, whose ions really pair.", "With a U, an order of the d orbitals can distort a crystal far more than it really does."], "caution": "The crystal's structure or ground state is in some doubt; see the notes after the results.", "values": {"refractive_index_at_long_wavelengths": 1.67, "electronic_permittivity": 2.8, "refractive_index_at_589_nm": 1.71, "refractive_index_at_589_nm_by_polarisation": {"along b": 1.7, "nearly perpendicular to the bc plane": 1.7, "at 9° from c": 1.73}, "birefringence_at_long_wavelengths": 0.029, "birefringence_at_589_nm": 0.032, "abbe_number": null, "onset_of_direct_absorption_at_1_per_μm_eV": 2.27, "onset_above_band_gap_eV": 0.05, "onset_of_direct_absorption_at_10_per_μm_eV": 5.1, "direct_absorption_at_589_nm_per_μm": 0, "efficiency_of_an_ideal_solar_cell_0.5_μm_thick_by_direct_absorption_percent": 3.4}, "structure": {"cell": {"a": 4.887, "b": 7.178, "c": 6.654, "beta": 95}, "sites": [["Sr", "2a", 0.0334, 0, 0.3129], ["Mo", "2a", 0.4624, 0.9955, 0.7795], ["F", "2a", 0.1708, 0.9812, 0.9515], ["F", "2a", 0.1949, 0.8224, 0.6368], ["F", "2a", 0.2004, 0.1807, 0.6486], ["F", "2a", 0.302, 0.2836, 0.198], ["F", "2a", 0.309, 0.7107, 0.2279], ["F", "2a", 0.364, 0.5101, 0.9441], ["F", "2a", 0.4324, 0.4987, 0.4982]], "relaxed_in": "r²SCAN+U (U = 2.7 eV on Mo)", "starting_structure": "a guess, made by putting other elements into another crystal's structure, and relaxing or resizing it with learned potentials"}, "ground_state": {"method": "r²SCAN+U", "program": "dft", "energy_above_hull_meV_per_atom": 0, "magnetic_order": "ferromagnetic", "kind_of_order_is_decided_in_this_method": false}, "notes_on_the_results": {"notes": ["Every transition is moved up by 0.53 eV, which makes the least direct gap 2.22 eV, as in HSE06. That is also its band gap, to within 0.02 eV.", "The transition across r²SCAN+U's least direct gap, at a point near k = (0.02, 0, 0.26), is forbidden or nearly so: its Kane energy 2|p|²/m is under 0.01 eV. No transition at that point up to 3.0 eV higher has a mean Kane energy of 1 eV.", "The polarisations' onsets lie close together: their spread, from where one reaches 1 per μm to where all do, is 0.06 eV.", "Up to 9 eV, the mean ε₂, smoothed, has peaks of 1.3 at 6.0 eV and 1.3 at 6.8 eV.", "The mean index doesn't rise from 656 nm to 486, where it is 1.70 and 1.69, so it has no Abbe number.", "Sunlight (AM1.5G) offers 10.4 mA/cm² above the band gap of 2.21 eV, of which a film 500 nm thick on a mirror, with no reflection at its front, absorbs 2.0. With only the radiative loss of a perfect absorber with that gap, a film's efficiency would be 3.4%.", "The remaining notes are on the crystal's structure and ground state.", "The crystal's relaxation began in space group P2_1/m with 18 atoms in the primitive cell, and didn't keep that symmetry.", "The magnetic order is undecided, since the lowest states are too close to rank with confidence."]}, "run_times": {"this_property": ["HSE06 single point with band energies (18 atoms, 45 k-points, bands at 9 k-points, spin-polarised): 96 s on 16 vCPUs (AMD EPYC).", "r²SCAN+U single point with independent-particle optics, 2 runs (18 atoms, 168 k-points, spin-polarised): 72 s (1 k-point for the optics, 46 empty bands) and 13 min (72 empty bands) on 16 vCPUs (AMD EPYC).", "Together these used 4.3 vCPU-hours."]}}